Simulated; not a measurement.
{"fragment": "Cl", "formula": "Cl", "covered_by": "F*, 16 in the cell, or 10.1 a nm²", "face": "PtSi(011)", "about": "Part of a network of reactions for the thermal atomic layer deposition of PtSi on itself. The slab was cut from the crystal at rev-vdW-DF2's lattice (a = 5.657, b = 3.626, c = 5.967 Å), and is 8.2 Å thick, with its lowest 50% of atoms held and Si outermost. In rev-vdW-DF2 it had the lowest surface energy of 37 endings of 9 low-index faces that aren't polar, each in its smallest cell, at chemical potentials midway between those of the film's equilibria with its two neighbouring solids. In rev-vdW-DF2's tests of this slab with Cl, CO and an adatom, a finer k-mesh than the energies' moved an energy of adsorption by up to 0.02 eV (1.4%), and more held layers by 0.11 eV (9.7%), where the percentages are of those energies' mean size.", "method": "Plane-wave PAW DFT in our DFT code. rev-vdW-DF2 made the structures and vibrations, from starts that learned potentials proposed, and r²SCAN+rVV10, optB88-vdW and RPBE are single points on those structures. optB88-vdW is close kin to rev-vdW-DF2, so their agreement shows little. RPBE has no dispersion, so it binds large fragments too weakly, to the slab and to each other. A star marks what is adsorbed. Energies are electronic, with no zero-point energy unless they say so. PET-MAD ran with D3 dispersion. The slab is Pt48Si48, with its lowest 48 atoms held, in a cell of 1.58 nm² by 22.5 Å, with a dipole correction. Its k-mesh is 2×2 shifted for structures and 2×2 shifted for energies, which are extrapolated from a Gaussian smearing of 0.2 eV. Each energy had a search for lower electronic states. rev-vdW-DF2's also tested for a magnet, and the other methods have spin only where it found one. In a bond or a structure the slab's atoms are marked (s) and the layer's (l), and z is from the slab's highest atom under the layer alone. Atoms count as bonded within 1.22 times the sum of their covalent radii plus 0.1 Å, and hollows of different stacking aren't told apart. Wavenumbers are with the slab held still, so by the reduced mass the stretch of a bond to one of its atoms is too low, by up to about half where that atom is much the lighter. The layer is held still too, so the stretch of a heavy atom's bond to one of its light atoms can be several times too low. The layer's copies are spectators, and whatever the equation names is added to them. Every structure has that same count, which stay whole on the slab but are arranged anew, and its energy is taken against the layer alone, as its own search arranged it, which needn't be the lowest way. What is added can squeeze the spectators into the rest of a small cell, which can cost more than on a wide face at this coverage. Only a metal atom that is added, bare or in a complex, may bond to spectators, and not if one of its ligands is their like. Any other bond to one counts as another species, and so as another step. Whether such a layer would form, or last at a process's temperature, isn't tested here.", "the_layer_alone_in_rev-vdW-DF2": {"copies_by_their_bonds": {"F to 1 Si": 16}, "it_rebuilds_the_face": "It moves atoms of the slab by up to about 1.5 Å."}, "known_errors": ["Against 9 binding energies of H, O and small molecules on Ru, Rh and Ir, derived from measurements, the mean absolute error was 0.33 eV (29% of the mean size) in rev-vdW-DF2, 0.49 (43%) in r²SCAN+rVV10, 0.33 (29%) in optB88-vdW and 0.29 (25%) in RPBE. In rev-vdW-DF2, all of them were too strong. RPBE's error is mostly that of NH₃ and two alkanes, which it binds too weakly or not at all. In rev-vdW-DF2, 7 differences between them of over 0.2 eV (0.61 on average) were 25% off, and 100% had the right sign. So rev-vdW-DF2 missed our pass mark (0.2 eV and 25%, with differences under 50% off and 85% right in sign). Trends between faces are barely tested. No measured case had a halogen, a precursor or a large ligand, or was on Mo or a compound.", "That check is of clean faces. Among spectators only two values were checked, water's binding among O on Ru and CO's barrier to burning among O on Rh (with 0.44 of a layer, against the measured 0.5), and the mean absolute error was 0.18 eV (20% of the mean size) in rev-vdW-DF2, 0.33 (37%) in r²SCAN+rVV10, 0.18 (21%) in optB88-vdW and 0.27 (30%) in RPBE. These are too few for a pass.", "A lower arrangement may exist. A fragment that is no step's reactant has seldom had such a start.", "Of 161 random states and tops on covered faces, a search twice as long from another seed found one lower by over 0.1 eV for 29 (18%), by 1.12 eV at most, and only a higher one for 25. It found one for 1 of the 2 that had none.", "In 14 random cases with no spin in the narrower cells, VASP's r²SCAN+rVV10 gave the saddles' heights over their two ends within 0.008 eV of this program's on average (1.0% of their mean size), and 0.04 eV at worst."], "search": "The learned potential PET-MAD relaxed 116 starts, and then 64 changes to the lowest. Some were set aside, as one of the slab's atoms left its site (30 starts). Another learned potential relaxed the lowest again. DFT relaxed 2 of the proposed structures.", "reaction": "Cl(g) → Cl*", "its_energy_eV": {"clean": {"rev-vdW-DF2": -3.82, "r²SCAN+rVV10": -4.0, "optB88-vdW": -3.79, "RPBE": -3.49}}, "in_rev-vdW-DF2": {"bonded": "Cl to 1 Si", "bonded_on_the_clean_face": "Cl to 1 Si", "bonds_to_the_slab_Å": {"Cl1–Si(s)": [2.05]}, "bader_charge_e": -0.67, "work_function_eV": {"the_layer_alone": 6.58, "with_it": 6.31}, "to_the_nearest_spectators_Å": ["Cl1–F(l) 3.30", "Cl1–F(l) 3.56", "Cl1–F(l) 3.81"], "structure_Å": "Cl1 0.00 0.00 1.25; Si(s) -0.26 0.13 -0.77; F(l) 1.59 -2.90 1.31; F(l) -2.06 -2.82 0.58; F(l) -0.52 3.70 0.52"}, "doubts": ["Some of these results are doubtful; see the notes after them."], "notes_on_the_results": {"doubts": ["Cl*, with the layer, moves an atom of the slab by about 1.9 Å, so it doesn't simply lie on the face as that was cut.", "In rev-vdW-DF2 1 of 2 starts of Cl* didn't stay as they were. The lowest of those moved an atom of the surface by 2.1 Å, 0.94 eV below the given state, which may be short-lived."]}, "run_times": ["a search for a fragment's layers with the learned potential PET-MAD (120 atoms): 4,439 s on 16 vCPUs (AMD EPYC).", "anneals by molecular dynamics, and relaxations with a learned potential, and not DFT (112 atoms): 102 s on one shared H100.", "relaxations with a learned potential, and not DFT, 2 runs (112 to 113 atoms): 1 to 2 s each on one shared H100.", "rev-vdW-DF2 relaxation of a slab in our DFT code, 7 runs (112 to 113 atoms): 104 to 325 s each on 16 vCPUs (AMD EPYC, Intel Xeon).", "rev-vdW-DF2 single point on a slab in our DFT code, with a search for lower electronic states, 4 runs (112 to 113 atoms): 32 to 476 s each on 16 vCPUs (AMD EPYC, Intel Xeon).", "a search for a fragment's poses with the learned potential PET-MAD (97 atoms): 57 s on 16 vCPUs (AMD EPYC).", "a search for a fragment's poses among spectators with the learned potential PET-MAD (113 atoms): 1,245 s on 16 vCPUs (Intel Xeon).", "r²SCAN+rVV10 single point on a slab in our DFT code, with a search for lower electronic states, 2 runs (112 to 113 atoms): 148 to 175 s each on 16 vCPUs (AMD EPYC).", "optB88-vdW single point on a slab in our DFT code, with a search for lower electronic states, 2 runs (112 to 113 atoms): 103 to 112 s each on 16 vCPUs (Intel Xeon).", "RPBE single point on a slab in our DFT code, with a search for lower electronic states, 2 runs (112 to 113 atoms): 60 to 65 s each on 16 vCPUs (Intel Xeon).", "rev-vdW-DF2 force constants of an adsorbate by finite differences in our DFT code (113 atoms): 174 s on 16 vCPUs (Intel Xeon)."]}